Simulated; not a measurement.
{"material": "TiGe₂ on ZnO(10-10)", "family": "contacts to zinc oxide and gallium oxide", "design": {"semiconductor": "ZnO", "face": "(10-10)", "contact": "TiGe2"}, "name": "TiGe₂ on ZnO(10-10)", "semiconductor": "ZnO", "semiconductor_face": "(10-10)", "contact": "TiGe2", "contact_structure": "C54", "contact_space_group": "Fddd", "spin": "none, so any magnetic order is left out", "terminating_element": null, "segregated_element": null, "method": "Periodic cells of alternating semiconductor and contact, each with two interfaces and its own orientation of the contact, which takes the strain. The learned potential PET-MAD chose each cell's endings and arrangement. Our DFT code then relaxed all but the semiconductor's middle in r²SCAN (PAW, 480 eV). A barrier joins r²SCAN's Fermi level to the bulk's HSE06 band edges through the electrostatic potential in that middle, with spin–orbit coupling in the valence edge. It and the interface energy are means of the cell's two interfaces. The interface energy is against the bulk semiconductor and the strained contact, whose strain energy is the learned potential's, at the chemical potentials given, which are in the middle of any range that is left free, and against the pure element for any added atoms. That with no reservoir has each cell at the potentials that favour it least, of those that the two crystals allow. A relaxation has settled once its forces are under 0.12 eV/Å and the next step promises under 0.03 eV, or once they are under 0.35 eV/Å and two steps have gained under 0.03 eV.", "check_against_measurements": {"summary": "This method failed its comparison with measurements on such contacts. Against published electron barriers of 28 contacts on ZnO and β-Ga₂O₃, it was 0.57 eV off (root mean square), and 0.28 eV too low on average. The difference between two contacts was 0.75 eV off, which is worse than the 0.25 eV of predicting none, as it makes barriers vary with the metal far more than measured ones do. Compounds and interface energies are unchecked. That comparison came before the search was made to favour stoichiometric faces, and a rerun of most of its cases was still worse than predicting none. The calculated gaps of ZnO and β-Ga₂O₃ are only 2.50 and 4.19 eV, against a measured 3.35 (as quoted in Allen's thesis, University of Canterbury, 2008) and 4.88 (as quoted by Mock et al., Physical Review B 96, 245205, 2017), so hole barriers are probably too low. So these values are this method's, and aren't known to be a real contact's.", "properties": {}}, "notes": ["every interface is clean and at 0 K; the search lets the outer 3 to 4 Å of each crystal mix, which for a reactive metal can take up most or all of the contact, as that may be only 11 Å thick", "the search is short and can miss the lowest arrangement, and the barriers have no image lowering or band bending", "the k-mesh is shifted to leave out the zone's centre, so states at a band's very edge aren't sampled; a negative barrier means that the Fermi level lies in the band, and its size is rough", "VASP supplied the band edges' small steps from the k-mesh to the true extrema, and the spin–orbit shift", "in choosing the cells, any more or less O than a stoichiometric face has was priced at whichever end of the semiconductor's range of chemical potentials favours it least"], "caution": "Some of these results are doubtful; see the notes after them.", "electron_barrier_eV": -0.16, "hole_barrier_eV": 2.66, "hse06_band_gap_eV": 2.5, "interface_energy_J_per_m2": -1.94, "interface_energy_with_no_reservoir_J_per_m2": 0.07, "values_are": "means over the cells", "cells_without_a_result": 0, "barrier_standard_error_eV": 0.27, "barrier_standard_error_is": "from the 0.27 eV by which such a contact's cells usually scatter", "chemical_potentials_against_the_elements_eV": {"Zn": -1.64, "O": -1.64, "Ti": -0.6, "Ge": -0.3}, "cells": [{"contact_face": "(011)", "contact_strains_percent": [5.5, 3.7], "area_angstrom2": 33.8, "formula": "Ge16O32Ti14Zn29", "electron_barrier_eV": -0.16, "hole_barrier_eV": 2.66, "interface_energy_J_per_m2": -1.94, "rough_electron_barriers_at_the_semiconductors_upper_and_lower_faces_from_the_field_in_its_middle_eV": [0.04, -0.36], "k_mesh": [6, 4, 1], "largest_force_eV_per_angstrom": 0.095, "relaxation_settled": true, "thickest_mixed_layer_angstrom": 2.2, "contact_atoms": 30, "contact_atoms_over_3.6_angstrom_from_the_semiconductors": 15, "structure_from_the_learned_potential": {"lattice_angstrom": [[0.0, 5.226, 0.0], [-6.478, 0.0, 0.0], [1.273, 2.564, 36.083]], "species": ["Ti", "Ti", "Ge", "Ge", "Ge", "Ge", "Ti", "Ti", "Zn", "Ti", "O", "O", "Ti", "Zn", "O", "O", "O", "O", "Zn", "Zn", "O", "O", "Zn", "Zn", "Zn", "O", "Zn", "O", "Zn", "O", "Zn", "O", "Zn", "O", "Zn", "O", "Zn", "O", "Zn", "O", "Zn", "O", "Zn", "O", "Zn", "O", "Zn", "O", "Zn", "O", "Zn", "O", "Zn", "O", "Zn", "O", "Zn", "Zn", "O", "O", "O", "Zn", "Zn", "O", "O", "Zn", "Zn", "O", "Ti", "Ti", "O", "O", "Zn", "Ti", "Ti", "Ge", "Ge", "Ge", "Ge", "Ti", "Ti", "Ge", "Ge", "Ge", "Ge", "Ti", "Ti", "Ge", "Ge", "Ge", "Ge"], "cartesian_positions_angstrom": [[-1.427, 1.469, -14.774], [-4.652, 0.083, -14.714], [-3.635, 2.755, -13.917], [-0.265, 3.943, -13.792], [-2.465, 5.161, -12.883], [-6.216, 1.127, -12.335], [-1.629, 2.768, -11.965], [-4.799, 4.04, -11.899], [-3.911, 1.478, -11.68], [-1.692, 0.305, -10.304], [-1.496, 3.59, -10.079], [-4.911, 3.611, -10.009], [-6.413, 2.627, -9.527], [-3.255, 2.725, -9.358], [-0.199, 0.824, -9.176], [-3.031, 0.75, -9.161], [-0.016, 3.202, -7.639], [-3.237, 3.241, -7.479], [-6.478, 5.193, -7.406], [-3.232, 5.206, -7.367], [-4.872, 0.62, -6.539], [-1.598, 0.606, -6.486], [-1.628, 2.572, -6.544], [-4.858, 2.594, -6.549], [-4.86, -0.001, -4.63], [-4.866, 3.243, -4.717], [-1.618, -0.017, -4.609], [-1.613, 3.233, -4.71], [0.0, 2.62, -3.74], [0.0, 0.64, -3.74], [-3.239, 2.62, -3.74], [-3.239, 0.64, -3.74], [-3.239, 0.008, -1.87], [-3.239, 3.253, -1.87], [0.0, 0.008, -1.87], [0.0, 3.253, -1.87], [-4.858, 2.62, -0.935], [-4.858, 0.64, -0.935], [-1.619, 2.62, -0.935], [-1.619, 0.64, -0.935], [-1.619, 0.008, 0.935], [-1.619, 3.253, 0.935], [-4.858, 0.008, 0.935], [-4.858, 3.253, 0.935], [-3.239, 2.62, 1.87], [-3.239, 0.64, 1.87], [0.0, 2.62, 1.87], [0.0, 0.64, 1.87], [0.0, 0.008, 3.74], [0.0, 3.253, 3.74], [-3.239, 0.008, 3.74], [-3.239, 3.253, 3.74], [-1.617, 2.6, 4.625], [-1.623, 0.625, 4.683], [-4.857, 2.635, 4.667], [-4.862, 0.651, 4.676], [-4.877, 5.234, 6.505], [-1.667, 5.204, 6.532], [-1.563, 3.23, 6.5], [-4.846, 3.248, 6.6], [-3.257, 0.703, 7.452], [-6.482, 2.524, 7.424], [-3.174, 2.662, 7.443], [-0.052, 0.554, 7.488], [-2.663, 3.619, 9.165], [-6.107, 4.987, 9.234], [-3.713, 5.243, 9.243], [-0.037, 3.061, 9.439], [-1.786, 2.673, 10.445], [-5.322, 1.968, 10.575], [-3.339, 1.514, 10.604], [-0.614, 0.97, 10.68], [-4.43, 4.277, 11.768], [-0.267, 0.133, 12.39], [-3.434, 1.417, 12.602], [-2.245, 3.81, 12.879], [-5.724, 2.607, 13.19], [-1.363, 1.405, 14.315], [-4.674, 5.233, 14.366], [-3.612, 2.646, 15.205], [-0.357, 3.994, 15.238], [-5.686, 1.386, 16.354], [-2.464, -0.013, 16.291], [-1.444, 2.644, 17.195], [-4.675, 3.928, 17.232], [-0.255, 5.219, 18.286], [-3.496, 1.376, 18.264], [-2.322, 3.946, 19.332], [-5.543, 2.629, 19.387], [-4.539, -0.019, 20.212], [-1.355, 1.394, 20.162]]}, "structure_relaxed_in_r2scan": {"lattice_angstrom": [[0.0, 5.226, 0.0], [-6.478, 0.0, 0.0], [1.141, 2.559, 36.058]], "species": ["Ti", "Ti", "Ge", "Ge", "Ge", "Ge", "Ti", "Ti", "Zn", "Ti", "O", "O", "Ti", "Zn", "O", "O", "O", "O", "Zn", "Zn", "O", "O", "Zn", "Zn", "Zn", "O", "Zn", "O", "Zn", "O", "Zn", "O", "Zn", "O", "Zn", "O", "Zn", "O", "Zn", "O", "Zn", "O", "Zn", "O", "Zn", "O", "Zn", "O", "Zn", "O", "Zn", "O", "Zn", "O", "Zn", "O", "Zn", "Zn", "O", "O", "O", "Zn", "Zn", "O", "O", "Zn", "Zn", "O", "Ti", "Ti", "O", "O", "Zn", "Ti", "Ti", "Ge", "Ge", "Ge", "Ge", "Ti", "Ti", "Ge", "Ge", "Ge", "Ge", "Ti", "Ti", "Ge", "Ge", "Ge", "Ge"], "cartesian_positions_angstrom": [[-1.437, 1.434, -14.794], [-4.659, 0.091, -14.778], [-3.645, 2.774, -13.925], [-0.287, 3.974, -13.864], [-2.524, 5.064, -12.934], [-6.246, 1.092, -12.386], [-1.502, 2.866, -11.902], [-4.901, 4.068, -11.889], [-3.889, 1.479, -11.808], [-1.708, 0.337, -10.315], [-1.551, 3.632, -9.989], [-4.82, 3.528, -10.039], [-6.419, 2.623, -9.624], [-3.221, 2.728, -9.289], [-0.209, 0.818, -9.203], [-3.053, 0.783, -9.167], [-0.006, 3.218, -7.644], [-3.235, 3.27, -7.41], [-6.478, 5.192, -7.45], [-3.232, 5.233, -7.381], [-4.882, 0.638, -6.538], [-1.589, 0.628, -6.491], [-1.588, 2.598, -6.555], [-4.889, 2.618, -6.562], [-4.861, 0.006, -4.655], [-4.867, 3.248, -4.7], [-1.617, -0.009, -4.636], [-1.612, 3.239, -4.692], [0.0, 2.62, -3.74], [0.0, 0.64, -3.74], [-3.239, 2.62, -3.74], [-3.239, 0.64, -3.74], [-3.239, 0.008, -1.87], [-3.239, 3.253, -1.87], [0.0, 0.008, -1.87], [0.0, 3.253, -1.87], [-4.858, 2.62, -0.935], [-4.858, 0.64, -0.935], [-1.619, 2.62, -0.935], [-1.619, 0.64, -0.935], [-1.619, 0.008, 0.935], [-1.619, 3.253, 0.935], [-4.858, 0.008, 0.935], [-4.858, 3.253, 0.935], [-3.239, 2.62, 1.87], [-3.239, 0.64, 1.87], [0.0, 2.62, 1.87], [0.0, 0.64, 1.87], [0.0, 0.008, 3.74], [0.0, 3.253, 3.74], [-3.239, 0.008, 3.74], [-3.239, 3.253, 3.74], [-1.618, 2.6, 4.645], [-1.623, 0.627, 4.667], [-4.855, 2.637, 4.693], [-4.86, 0.652, 4.669], [-4.846, 5.257, 6.528], [-1.652, 5.215, 6.547], [-1.548, 3.242, 6.492], [-4.819, 3.26, 6.594], [-3.232, 0.738, 7.451], [-6.464, 2.536, 7.432], [-3.15, 2.699, 7.5], [-0.029, 0.569, 7.465], [-2.61, 3.654, 9.183], [-6.084, 4.974, 9.236], [-3.685, 5.265, 9.269], [0.003, 3.044, 9.394], [-1.726, 2.681, 10.489], [-5.323, 1.961, 10.58], [-3.324, 1.581, 10.618], [-0.62, 0.96, 10.653], [-4.46, 4.348, 11.751], [-0.34, 0.112, 12.377], [-3.43, 1.456, 12.597], [-2.292, 3.848, 12.962], [-5.76, 2.638, 13.152], [-1.379, 1.4, 14.317], [-4.642, 5.234, 14.366], [-3.634, 2.674, 15.182], [-0.356, 3.998, 15.205], [-5.694, 1.385, 16.333], [-2.479, -0.014, 16.27], [-1.44, 2.634, 17.191], [-4.684, 3.94, 17.226], [-0.307, 5.204, 18.261], [-3.545, 1.377, 18.256], [-2.435, 3.963, 19.258], [-5.66, 2.613, 19.313], [-4.635, -0.048, 20.208], [-1.435, 1.39, 20.14]]}}], "notes_on_the_results": {"notes": ["in cell 1 one or more of the contact's atoms have at least four O neighbours, as in their oxide, which the mixed layer's thickness can miss; the barrier is that of this reacted interface", "in cell 1 the two interfaces together hold much more O than the semiconductor's formula gives, as the search could add and remove atoms; a real contact with less O to draw on could have another barrier", "at electron barriers under 0.37 eV the Fermi level is inside r²SCAN's own conduction band, whose electrons may hold the barrier up", "in its cell the two crystals have mixed, so the interface isn't abrupt: the barrier there is that of the mixed layer found, and not of the contact's own crystal and face, and the interface energy includes the heat of that reaction, as far as this thin cell and short search let it go", "the search could add or remove atoms at the chemical potentials given, as if from a reservoir, and the interface energy includes what that gained; had the two crystals been their only source, with pure elements left over, the same cells would give 0.07 J/m², or less if those elements reacted in turn"]}, "run_times": ["structure search with the learned potential PET-MAD (91 atoms): 457 s on 16 vCPUs (AMD EPYC).", "r²SCAN relaxation in our DFT code (91 atoms): 118 s on 16 vCPUs (AMD EPYC).", "r²SCAN single point in our DFT code (91 atoms): 179 s on 16 vCPUs (AMD EPYC)."]}